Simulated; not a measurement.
{"formula": "V4N3", "space_group": "I4/mmm", "property": "magnetic ground state among collinear orders", "method": {"name": "r²SCAN", "program": "dft", "known_error": "On metals of V to Ni other than oxides and halides in our tests, it told rightly whether a magnet has a net moment or is an antiferromagnet in 82 of 96, made strong magnets' net moments 14% too large on average, and gave moments to 13 of 22 that have no magnetic order. Its competing phases and elements may have used any of our builds. Put on one zero, their energies agreed within 0.13 meV per atom in nine of ten, but about one magnetic run in fifty ended in another state."}, "notes": ["The moments are spins alone, and a site's is that within a sphere whose radius is about 0.4 of its atom's shortest bond.", "A label such as V2 counts that element's sites, in the structure's order.", "Plain r²SCAN's moments in the antiferromagnetic metals that we tested were about right where the measured ones are large, but 1 to 2 μB too high where those are about 2 μB or less. Plain r²SCAN also gives moments, small or large, to many metals that have no magnetic order."], "caution": "Some of these results are doubtful; see the notes after them.", "values": {"magnetic_order": "antiferromagnetic", "kind_of_order_is_decided_in_this_method": true, "net_moment_μB_per_formula_unit": 0.0, "site_moments_μB": {"V2": [0.8, -0.8]}, "list_of_orders": [{"order": "the ground state's order (spins opposed in half of the V2–V2 pairs at 2.88 Å, all at 3.91 Å and all at 4.07 Å)", "energy_meV_per_magnetic_atom": -12.9}, {"order": "spins opposed in half of the V2–V2 pairs at 2.88 Å, none at 3.91 Å and 4/5 at 4.07 Å", "energy_meV_per_magnetic_atom": -1.6}, {"order": "spins opposed in all of the V1–V2 pairs at 2.82 Å, none of the V1–V1 pairs at 2.88 Å, none of the V2–V2 pairs at 2.88 Å, none at 3.91 Å, none of the V1–V1 pairs at 3.99 Å and none of the V2–V2 pairs at 4.07 Å (0.4 to 0.6 μB on V)", "energy_meV_per_magnetic_atom": 0}]}, "structure": {"cell": {"a": 4.077, "c": 7.975}, "sites": [["V", "4c", 0, 0.5, 0], ["V", "4e", 0, 0, 0.2549], ["N", "2a", 0, 0, 0], ["N", "4d", 0, 0.5, 0.25]], "relaxed_in": "r²SCAN", "starting_structure": "a calculated one from the Materials Project"}, "ground_state": {"method": "r²SCAN", "program": "dft", "energy_above_hull_meV_per_atom": 93}, "notes_on_the_results": {"notes": ["By their coarse meshes of k-points, the list's energies can be several meV off.", "Learned potentials relaxed some other structures of this formula and put them higher, and DFT didn't calculate them, so one may still be lower.", "Spins are opposed in half of the V2–V2 pairs at 2.88 Å and in all at 3.91 Å. The pairs that N bridges at over 140° are V–N–V at 4.07 Å (178 to 180°), all opposed.", "This is the lowest state found from 14 collinear starts. The list's distances and energies, per magnetic atom, are from rougher runs with fewer k-points, on the structure relaxed from parallel spins. With the two compared states relaxed and with the full k-points, this state lies 12.7 meV per magnetic atom below the state that parallel spins led to. Some spins of a parallel start turned over by themselves, so there is no relaxed parallel state to compare with. The list leaves out further states, from +12.2 up. The atoms that count as magnetic here are half of the V."]}}